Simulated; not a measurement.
{"formula": "CoIrAsO6", "space_group": "P-31c", "property": "a calculation that gave no result", "of": {"calculation": "magnetocrystalline anisotropy", "settings": {"functional": "r2SCAN", "self-consistent": false}}, "method": {"name": "magnetocrystalline anisotropy, for the crystal as relaxed in r²SCAN+U (U = 2.3 eV on Co)", "program": "dft"}, "notes": ["The remaining notes are on the crystal's structure and ground state.", "The magnetic orders were compared without spin–orbit coupling, which is strong on Ir, and can change which is lowest.", "r²SCAN+U can choose the wrong magnetic order, or give one to a crystal that really has none."], "caution": "The crystal's structure or ground state is in some doubt; see the notes after the results.", "structure": {"cell": {"a": 4.98, "c": 8.719}, "sites": [["Co", "2b", 0, 0, 0], ["Ir", "2c", "1/3", "2/3", 0.25], ["As", "2d", "2/3", "1/3", 0.25], ["O", "12i", 0.0165, 0.3623, 0.6344]], "relaxed_in": "r²SCAN+U (U = 2.3 eV on Co)", "starting_structure": "a calculated one from the Alexandria database"}, "ground_state": {"method": "r²SCAN+U", "program": "dft", "energy_above_hull_meV_per_atom": 61, "magnetic_order": "ferrimagnetic", "kind_of_order_is_decided_in_this_method": false}, "notes_on_the_results": {"notes": ["The anisotropy is not settled, since the spins' response to spin–orbit coupling comes out unstable. An unstable response may be the method's fault, or the calculated collinear order may be no minimum.", "The remaining notes are on the crystal's structure and ground state.", "The magnetic order is undecided, since the lowest states are too close to rank with confidence.", "The Co and Ir ions lie on a symmetry axis and, by a rough count from the net moment, may have their d level partly filled, and no run started from a Jahn–Teller distortion that alternates from ion to ion. So r²SCAN+U could have missed a gap that needs such a distortion, or an order of the orbitals or charges.", "The crystal comes out as a metal with its U, which suits insulators: a U favours moments, and an order of charges or orbitals that would open a gap can be missed."]}, "run_times": {"this_calculation": ["r²SCAN single point with force-theorem magnetic anisotropy, stopped by an error, 3 runs (18 atoms, 320 k-points, spin-polarised): 39 s to 1.8 min each on 16 vCPUs (AMD EPYC), summing to 3.3 min."]}}